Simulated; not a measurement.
{"formula": "Na2Al2SnO6", "space_group": "P-31m", "property": "effective masses", "method": {"name": "r²SCAN without spin–orbit coupling or phonons, as the bare bands' conductivity masses, averaged over each edge's carriers at 300 K", "program": "The DFT code and BoltzTraP2 26.3.1", "known_error": "We have no test on bands as narrow as its holes', whose masses depend strongly on the functional, and whose real carriers often hop as small polarons, while in our tests the electrons' masses of 12 semiconductors were 8% off HSE06's."}, "notes": ["A carrier's mass is the harmonic mean over directions.", "The distance to the next band is the least at one k-point, among the states within 0.1 eV of the edge.", "The remaining notes are on the crystal's structure and ground state.", "The gap in r²SCAN is typically 20 to 30% too narrow, by our tests."], "structure": {"cell": {"a": 5.076, "c": 5.594}, "sites": [["Na", "2c", "1/3", "2/3", 0], ["Al", "2d", "1/3", "2/3", 0.5], ["Sn", "1b", 0, 0, 0.5], ["O", "6k", 0.3549, 0, 0.3172]], "relaxed_in": "r²SCAN", "starting_structure": "a calculated one from the Alexandria database"}, "values": {"electron_mass_mₑ": 0.44, "electron_masses_by_direction_mₑ": {"in the ab plane": 0.4, "along c": 0.53}, "electron_density_of_states_mass_mₑ": 0.43, "effective_density_of_conduction_states_at_300_K_per_cm3": 7.2e+18, "conduction_bottom_at": "Γ", "distance_to_the_next_conduction_band_eV": 3.45, "hole_mass_mₑ": 5.7, "hole_masses_by_direction_mₑ": {"in the ab plane": 12, "along c": 2.8}, "hole_density_of_states_mass_mₑ": 12, "effective_density_of_valence_states_at_300_K_per_cm3": 1.1e+21, "valence_top_at": "M", "distance_to_the_next_valence_band_eV": 0.0}, "ground_state": {"method": "r²SCAN", "program": "dft", "energy_above_hull_meV_per_atom": 57, "magnetic_order": "none"}, "run_times": {"this_property": ["r²SCAN single point with band energies, 2 runs (11 atoms, 81 k-points): 12 s (bands at 65 k-points) and 17 s (bands at 128 k-points) on 4 vCPUs (Intel Xeon).", "r²SCAN single point with band energies, 3 runs (11 atoms, 81 k-points): from 7 s (bands at 320 k-points) to 15 s (bands at 256 k-points) on 16 vCPUs (Intel Xeon), summing to 32 s.", "BoltzTraP2, band interpolation and Boltzmann transport (11 atoms, 6 bands, 409 irreducible k-points): 9 s on 4 vCPUs (Intel Xeon).", "Together these used 11 vCPU-minutes."]}}